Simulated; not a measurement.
{"formula": "RhIr2Zn5", "space_group": "I4/mmm", "property": "electric field gradients and quadrupole couplings", "method": {"name": "r²SCAN", "program": "dft", "known_error": "These runs use's own PAW data, which differ from the ground state's."}, "notes": ["The gradients are for atoms at rest. Vzz is the tensor's principal value of largest size. A coupling is the size of eQVzz/h, for the isotope's tabulated quadrupole moment Q (Stone, IAEA, INDC(NDS)-0833, 2021). A site's number counts its element's sites in the structure's order.", "Spin–orbit coupling is left out, which can move the gradients at and beside Ir. In our tests it moved some heavy elements' by next to nothing, and Bi's in Bi₂Se₃ by over half."], "caution": "Some of these results are doubtful; see the notes after them.", "values": {"sites": {"Rh": {"Vzz_1e21_V_per_m2": 5.44, "asymmetry": 0.0}, "Ir": {"Vzz_1e21_V_per_m2": 17.5, "asymmetry": 0.18, "Vzz_axis": "at right angles to c", "isotope": "191Ir", "quadrupole_coupling_size_MHz": 345, "highest_NQR_line_MHz": 173}, "Zn1": {"Vzz_1e21_V_per_m2": 0.71, "asymmetry": 0.0, "isotope": "67Zn", "quadrupole_coupling_size_MHz": 2.09, "highest_NQR_line_MHz": 0.628}, "Zn2": {"Vzz_1e21_V_per_m2": 6.05, "asymmetry": 0.28, "isotope": "67Zn", "quadrupole_coupling_size_MHz": 17.8, "highest_NQR_line_MHz": 5.27}}}, "structure": {"cell": {"a": 5.99, "c": 6.006}, "sites": [["Rh", "2a", 0, 0, 0], ["Ir", "4c", 0, 0.5, 0], ["Zn", "2b", 0, 0, 0.5], ["Zn", "8f", 0.25, 0.25, 0.25]], "relaxed_in": "r²SCAN", "starting_structure": "a calculated one from the Alexandria database"}, "ground_state": {"method": "r²SCAN", "program": "dft", "energy_above_hull_meV_per_atom": 23, "magnetic_order": "none"}, "notes_on_the_results": {"notes": ["By Löwdin's projections in the DFT code, Ir's d orbitals hold 8.54 electrons, and dxy + dx²−y² − (dxz + dyz)/2 − dz² is −0.06, with z along the axis of Vzz. These counts move charge from anions to cations, so they compare only between sites with like neighbours, and to about 0.03 electron. A positive imbalance makes Vzz more positive, but uneven p orbitals, which aren't counted, often outweigh it.", "The gradient at Ir is less sure than the known error says.", "At Rh, Zn1 and Zn2, a coarser mesh of k-points may change the gradient by up to a quarter, or by 0.04 × 10²¹ V/m² where it is small."]}, "run_times": {"this_property": ["r²SCAN single point with electric field gradients (8 atoms, 16×16×16 k-mesh): 84 s on 4 vCPUs (Intel Xeon).", "r²SCAN single point with electric field gradients on a coarser k-mesh as a check (8 atoms, 12×12×12 k-mesh): 28 s on 4 vCPUs (Intel Xeon).", "r²SCAN single point (8 atoms, 864 k-points): 21 s on 4 vCPUs (AMD EPYC).", "Together these used 8.9 vCPU-minutes."]}}